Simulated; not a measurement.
{"formula": "KSc(CO3)2", "space_group": "R-3", "property": "electric field gradients and quadrupole couplings", "method": {"name": "r²SCAN", "program": "dft", "known_error": "In our tests on 74 crystals, 83 quadrupole couplings of various elements lay typically 10% from the measured ones, and within 25% four times in five, though small ones can be far off."}, "notes": ["The gradients are for atoms at rest. Vzz is the tensor's principal value of largest size. A coupling is the size of eQVzz/h, for the isotope's tabulated quadrupole moment Q (Stone, IAEA, INDC(NDS)-0833, 2021).", "The remaining notes are on the crystal's structure and ground state.", "The gap in r²SCAN is typically 20 to 30% too narrow, by our tests."], "caution": "Some of these results are doubtful; see the notes after them.", "values": {"sites": {"K": {"Vzz_1e21_V_per_m2": -0.92, "asymmetry": 0.0, "isotope": "39K", "quadrupole_coupling_size_MHz": 1.34, "highest_NQR_line_MHz": 0.668}, "Sc": {"Vzz_1e21_V_per_m2": 0.85, "asymmetry": 0.0, "Vzz_axis": "along c", "isotope": "45Sc", "quadrupole_coupling_size_MHz": 4.53, "highest_NQR_line_MHz": 0.97}, "C": {"Vzz_1e21_V_per_m2": 3.06, "asymmetry": 0.0}, "O": {"Vzz_1e21_V_per_m2": 12.4, "asymmetry": 0.96, "isotope": "17O", "quadrupole_coupling_size_MHz": 7.67, "highest_NQR_line_MHz": 2.04}}}, "structure": {"cell": {"a": 5.037, "c": 17.451}, "sites": [["K", "3a", 0, 0, 0], ["Sc", "3b", 0, 0, 0.5], ["C", "6c", 0, 0, 0.235], ["O", "18f", 0.0498, 0.4574, 0.9028]], "relaxed_in": "r²SCAN", "starting_structure": "a calculated one, made by putting other elements into a structure from the Materials Project or the Crystallography Open Database and relaxing it with the learned potential PET-OMat"}, "ground_state": {"method": "r²SCAN", "program": "dft", "energy_above_hull_meV_per_atom": 0, "magnetic_order": "none"}, "notes_on_the_results": {"notes": ["Where the asymmetry is near 1, Vzz's sign and axis say little.", "The remaining notes are on the crystal's structure and ground state.", "Learned potentials relaxed some other structures of this formula and put them higher, and DFT didn't calculate them, so one may still be lower."]}, "run_times": {"this_property": ["r²SCAN single point with electric field gradients (10 atoms, 320 k-points): 13 s on 4 vCPUs (Intel Xeon)."]}}